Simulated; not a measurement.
{"formula": "Ba12FeSi3S20", "space_group": "Pm", "property": "relaxed structure and formation energy", "method": {"name": "r²SCAN+rVV10", "program": "dft"}, "notes": ["A learned potential took the relaxation's first steps, and DFT finished it. No distortion of lower symmetry was looked for, except any that an order of spins or orbitals brings, so the crystal may be unstable against one.", "The hull is built from a list of measured and predicted phases of these elements, in the same method. Most of those were relaxed by a learned potential and then loosely by DFT, which in a few left the potential's cell as it was.", "In our tests the cohesive energies of 22 transition metals missed by 0.4 eV per atom on average, and a compound carries its elements' errors in proportion.", "A label such as Ba1 counts that element's sites, in the structure's order.", "Our list of phases has no other structure of this formula, so none was compared.", "The relaxed crystal is itself among the listed phases, one from the Materials Project.", "Its gap is called direct or indirect in the zone of the magnetic cell, which is twice as large as the crystal's primitive cell and folds its bands.", "Without a U, the gap in r²SCAN+rVV10 of a compound with moments on an open d shell can be several times too narrow.", "r²SCAN+rVV10 can choose the wrong magnetic order, or give one to a crystal that really has none."], "structure": {"cell": {"a": 8.536, "b": 9.531, "c": 11.88, "beta": 91.11}, "sites": [["Ba", "1a", 0, 0, 0], ["Ba", "1a", 0.2923, 0, 0.4903], ["Ba", "1b", 0.4936, 0.5, 0.4511], ["Ba", "1b", 0.7765, 0.5, 0.9513], ["Ba", "2c", 0.3134, 0.273, 0.792], ["Ba", "2c", 0.4733, 0.2294, 0.1582], ["Ba", "2c", 0.8011, 0.2374, 0.6514], ["Ba", "2c", 0.9656, 0.2696, 0.2947], ["Fe", "1a", 0.7049, 0, 0.3831], ["Si", "1a", 0.5808, 0, 0.8753], ["Si", "1b", 0.0811, 0.5, 0.5718], ["Si", "1b", 0.1962, 0.5, 0.0706], ["S", "1a", 0.0641, 0, 0.7252], ["S", "1a", 0.2095, 0, 0.2382], ["S", "1a", 0.3691, 0, 0.9643], ["S", "1a", 0.5362, 0, 0.6989], ["S", "1a", 0.7581, 0, 0.2007], ["S", "1a", 0.9223, 0, 0.4865], ["S", "1b", 0.0383, 0.5, 0.748], ["S", "1b", 0.2398, 0.5, 0.2472], ["S", "1b", 0.406, 0.5, 0.9804], ["S", "1b", 0.5672, 0.5, 0.71], ["S", "1b", 0.7101, 0.5, 0.2058], ["S", "1b", 0.8693, 0.5, 0.4785], ["S", "2c", 0.0756, 0.3143, 0.0275], ["S", "2c", 0.2007, 0.3142, 0.5308], ["S", "2c", 0.5799, 0.1952, 0.4217], ["S", "2c", 0.7019, 0.1852, 0.918]], "relaxed_in": "r²SCAN+rVV10", "before_relaxation": {"source": "a calculated one from the Materials Project", "space_group": "Pm", "cell": {"a": 8.639, "b": 9.569, "c": 12.125, "beta": 90.6}, "sites": [["Ba", "1a", 0, 0, 0], ["Ba", "1a", 0.2937, 0, 0.4967], ["Ba", "1b", 0.4974, 0.5, 0.4654], ["Ba", "1b", 0.783, 0.5, 0.963], ["Ba", "2c", 0.3135, 0.2731, 0.8012], ["Ba", "2c", 0.4773, 0.2292, 0.1652], ["Ba", "2c", 0.8074, 0.2314, 0.6592], ["Ba", "2c", 0.9709, 0.2703, 0.301], ["Fe", "1a", 0.7059, 0, 0.3829], ["Si", "1a", 0.5817, 0, 0.8814], ["Si", "1b", 0.0828, 0.5, 0.5819], ["Si", "1b", 0.2028, 0.5, 0.0817], ["S", "1a", 0.0654, 0, 0.7422], ["S", "1a", 0.2165, 0, 0.2478], ["S", "1a", 0.3752, 0, 0.9743], ["S", "1a", 0.5344, 0, 0.7079], ["S", "1a", 0.761, 0, 0.2047], ["S", "1a", 0.9178, 0, 0.4808], ["S", "1b", 0.0365, 0.5, 0.7552], ["S", "1b", 0.2491, 0.5, 0.2551], ["S", "1b", 0.4097, 0.5, 0.9895], ["S", "1b", 0.5689, 0.5, 0.7178], ["S", "1b", 0.7178, 0.5, 0.2141], ["S", "1b", 0.8754, 0.5, 0.4877], ["S", "2c", 0.0811, 0.3148, 0.0404], ["S", "2c", 0.2034, 0.3141, 0.5428], ["S", "2c", 0.5848, 0.1941, 0.4237], ["S", "2c", 0.7037, 0.1853, 0.9206]]}}, "values": {"formation_energy_eV_per_atom": -1.994, "energy_above_hull_meV_per_atom": 4, "cohesive_energy_eV_per_atom": 4.98, "band_gap_eV": 0.43, "gap_is_direct": false, "least_direct_gap_eV": 0.45, "density_g_per_cm3": 4.17, "volume_Å3_per_atom": 26.84, "magnetic_order": "antiferromagnetic", "kind_of_order_is_decided_in_this_method": true, "net_moment_μB_per_formula_unit": 0.0, "dimensions_of_bonding": 3, "is_polar": true, "nearest_neighbours_Å": {"Si–S": 2.1, "Fe–S": 2.2, "Ba–S": 3.02, "S–S": 3.06}, "neighbours": {"Ba1, Ba2, Ba3 and Ba4": "8 S at 3.02 to 3.48 Å [distorted BaS₈ triangular dodecahedron]", "Ba5 and Ba7": "9 S at 3.18 to 3.80 Å and 1 Si at 3.59 to 3.60 Å", "Ba6": "9 S at 3.26 to 3.79 Å and 1 Si at 3.64 Å", "Ba8": "9 S at 3.22 to 3.72 Å and 1 Fe at 3.57 Å", "Fe": "4 S (3 at 2.20 and 1 at 2.22 Å) [FeS₄ tetrahedron, angles 107 to 116°]", "Si1, Si2 and Si3": "4 S at 2.10 to 2.13 Å [SiS₄ tetrahedron, angles 107 to 115°]", "S1": "1 S at 3.06 Å and 6 Ba at 3.29 to 3.44 Å", "S2 and S11": "6 Ba at 3.06 to 3.48 Å", "S3, S4, S7, S8, S9 and S12": "1 Si at 2.10 to 2.13 Å and 5 Ba at 3.19 to 3.44 Å", "S5 and S6": "1 Fe at 2.20 to 2.22 Å and 5 Ba at 3.16 to 3.46 Å", "S10": "6 Ba at 3.13 to 3.35 Å", "S13, S14 and S16": "1 Si at 2.10 to 2.11 Å and 5 Ba at 3.08 to 3.80 Å", "S15": "1 Fe at 2.20 Å and 5 Ba (4 at 3.02 to 3.31 and 1 at 3.72 Å)"}, "lowest_mixture_of_other_formulas": [{"formula": "Ba3SiS5", "space_group": "Pnma", "share_of_atoms": 0.75, "formation_energy_eV_per_atom": -2.054, "structure_is_from": "the Materials Project"}, {"formula": "Ba5Fe4S11", "space_group": "Pmn2_1", "share_of_atoms": 0.139, "formation_energy_eV_per_atom": -1.563, "structure_is_from": "the Materials Project"}, {"formula": "BaS", "space_group": "Fm-3m", "share_of_atoms": 0.083, "formation_energy_eV_per_atom": -2.448, "structure_is_from": "the Materials Project"}, {"formula": "BaS3", "space_group": "P-42_1m", "share_of_atoms": 0.028, "formation_energy_eV_per_atom": -1.321, "structure_is_from": "the Materials Project"}], "energy_above_that_mixture_meV_per_atom": 4}, "notes_on_the_results": {"notes": ["Through its 8 to 9 S, each Ba shares faces with 6 to 8 Ba, 0 to 1 Fe and 0 to 1 Si, edges with 2 to 6 Ba, 0 to 1 Fe and 0 to 2 Si, and corners with 4 to 9 Ba, 0 to 2 Fe and 0 to 4 Si. Through its 4 S, Fe shares faces with 2 Ba, edges with 5 Ba, and corners with 4 Ba. Through its 4 S, each Si shares faces with 2 Ba, edges with 5 Ba, and corners with 4 Ba.", "The formation energy is relative to bcc Ba, ferromagnetic bcc Fe, diamond Si and orthorhombic S₈."], "on_the_method": {"known_error": "On compounds with a large volume per atom in our tests, it missed measured formation enthalpies by 0.06 eV per atom and volumes by 1.7% on average. Its competing phases and elements may have used any of our builds. Put on one zero, their energies agreed within 0.13 meV per atom in nine of ten, but about one magnetic run in fifty ended in another state."}}, "run_times": {"relaxation_and_ground_state": ["The learned potential PET-OMat, first guess at the structure, which DFT may not use (36 atoms): 14 s on 4 vCPUs (AMD EPYC).", "r²SCAN+rVV10 single point, 2 runs (36 atoms, spin-polarised): 22 s (12 k-points) and 48 s (54 k-points) on 16 vCPUs (AMD EPYC).", "r²SCAN+rVV10 single point, 2 runs (36 atoms, spin-polarised): 5 s (48 k-points) and 5 s (64 k-points) on one H100 GPU.", "r²SCAN+rVV10 single point, 5 runs (36 atoms): from 76 s (48 k-points) to 3.0 min (48 k-points, spin-polarised) on 4 vCPUs, summing to 12 min.", "r²SCAN+rVV10 relaxation, 3 runs (36 atoms, 7 steps): from 6 s (24 k-points) to 8 s (48 k-points, spin-polarised) on one H100 GPU, summing to 22 s.", "r²SCAN+rVV10 single point, 14 runs: from 14 s (36 atoms, 24 k-points, light settings) to 2.6 min (72 atoms, 24 k-points, spin-polarised) on 16 vCPUs (AMD EPYC), summing to 9.2 min.", "r²SCAN+rVV10 single point with band energies, 3 runs (72 atoms, 24 k-points, spin-polarised): from 2.9 min (bands at 15 k-points) to 5.3 min (bands at 49 k-points) on 16 vCPUs (AMD EPYC), summing to 12 min.", "Together these used 6.9 vCPU-hours and 31 s of an H100."]}}